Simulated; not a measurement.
{"formula": "CrHfSnO6", "space_group": "P-31c", "property": "effective masses", "method": {"name": "r²SCAN+U without spin–orbit coupling or phonons, as the bare bands' conductivity masses, averaged over each edge's carriers at 300 K", "program": "The DFT code and BoltzTraP2 26.3.1"}, "notes": ["A carrier's mass is the harmonic mean over directions.", "The distance to the next band is the least at one k-point, among the states within 0.1 eV of the edge.", "A density-of-states mass is that of one band with both spins which would hold as many carriers.", "The moments are held in their order, which a real crystal may have lost at 300 K. Another order, even of nearly the same energy, can halve or double a heavy mass.", "These masses can depend strongly on the U, and with the same U two codes differed by a quarter in one of our tests. Real carriers in such a crystal may hop as small polarons, which are left out.", "The remaining notes are on the crystal's structure and ground state.", "r²SCAN+U can choose the wrong magnetic order, or give one to a crystal that really has none."], "caution": "Some of these results are doubtful; see the notes after them.", "structure": {"cell": {"a": 5.107, "c": 8.88}, "sites": [["Cr", "2c", "1/3", "2/3", 0.25], ["Hf", "2d", "2/3", "1/3", 0.25], ["Sn", "2b", 0, 0, 0], ["O", "12i", 0.0218, 0.3514, 0.1298]], "relaxed_in": "r²SCAN+U (U = 1 eV on Cr)", "starting_structure": "a calculated one from the Alexandria database"}, "values": {"electron_mass_mₑ": 1.6, "electron_masses_by_direction_mₑ": {"in the ab plane": 1.6, "along c": 1.6}, "electron_density_of_states_mass_mₑ": 0.87, "effective_density_of_conduction_states_at_300_K_per_cm3": 2e+19, "conduction_bottom_at": "Γ", "distance_to_the_next_conduction_band_of_its_spin_eV": 0.09, "distance_to_the_conduction_bottom_of_the_other_spin_eV": 1.98, "hole_mass_mₑ": 3.3, "hole_masses_by_direction_mₑ": {"in the ab plane": 6.8, "along c": 1.6}, "hole_density_of_states_mass_mₑ": 7.0, "effective_density_of_valence_states_at_300_K_per_cm3": 4.7e+20, "valence_top_at": "M", "distance_to_the_next_valence_band_of_its_spin_eV": 0.0, "distance_to_the_valence_top_of_the_other_spin_eV": 0.51}, "ground_state": {"method": "r²SCAN+U", "program": "dft", "energy_above_hull_meV_per_atom": 147, "magnetic_order": "ferromagnetic"}, "notes_on_the_results": {"notes": ["The gap of these bands, 0.36 eV, is well under HSE06's, 2.00, but HSE06 can overstate the gaps of such compounds, so either may be the nearer.", "The real crystal may be a metal, without these band edges.", "The remaining notes are on the crystal's structure and ground state.", "The gap depends on the magnetic order: on the k-points of the final runs in r²SCAN+U, an order with opposed spins at +5.5 meV per Cr has a gap about 0.3 eV wider than the given order's.", "In our tests on oxides of tetravalent or pentavalent Cr, so narrow a gap in r²SCAN with a U was typically a quarter of HSE06's. So it may be several times too narrow, though the only one that we could set against measurement was too wide."], "on_the_method": {"known_error": "We have no test on magnets or on bands as narrow as its holes', whose masses depend strongly on the functional and the U, and whose real carriers often hop as small polarons."}}, "run_times": {"this_property": ["r²SCAN+U single point with band energies, 5 runs (18 atoms, 320 k-points, spin-polarised): from 16 s (bands at 40 k-points) to 80 s (bands at 320 k-points) on 16 vCPUs (AMD EPYC), summing to 3.3 min.", "BoltzTraP2, band interpolation and Boltzmann transport (18 atoms, 7 bands, 335 irreducible k-points): 7 s on 4 vCPUs (AMD EPYC).", "Together these used 54 vCPU-minutes."]}}